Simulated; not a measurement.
{"formula": "SrBi2ScO6", "space_group": "R3", "property": "plasma frequency and Fermi velocity", "method": {"name": "r²SCAN", "program": "The DFT code and BoltzTraP2 26.3.1", "known_error": "In our tests on 28 metals, its plasma frequencies missed the measured ones by 13% in the median and were mostly too high, most of all in the magnets Fe and FeSn, at 1.7 and 2.6 times the measured."}, "notes": ["BoltzTraP2 interpolated the bands from 690 irreducible k-points. The sums over the Fermi surface are at 300 K, without spin–orbit coupling. The plasma frequency is Drude's, unscreened. All electrons are taken to have one mean free path λ, which isn't calculated. Correlations that make electrons heavier are left out.", "These are the figures of the magnetic order that is given, and can change much with that order.", "The remaining notes are on the crystal's structure and ground state.", "Without a U, r²SCAN can turn an insulating oxide or halide with moments into a metal.", "r²SCAN can give a metal moments that are too large, or that the real one lacks, and can choose the wrong order."], "caution": "Some of these results are doubtful; see the notes after them.", "structure": {"cell": {"a": 5.852, "c": 15.33}, "sites": [["Sr", "3a", 0, 0, 0], ["Bi", "3a", 0, 0, 0.2193], ["Bi", "3a", 0, 0, 0.7286], ["Sc", "3a", 0, 0, 0.5173], ["O", "9b", 0.0124, 0.3836, 0.7918], ["O", "9b", 0.0827, 0.7046, 0.2837]], "relaxed_in": "r²SCAN", "starting_structure": "a calculated one from the Alexandria database"}, "values": {"plasma_frequency_eV": 0.49, "rms_fermi_velocity_1e5_m_per_s": 1.64, "resistivity_times_mean_free_path_1e-16_ohm_m2": 374, "lowest_plasma_frequency_eV": 0.45, "highest_plasma_frequency_eV": 0.55, "resistivity_times_mean_free_path_along_best_axis_1e-16_ohm_m2": 318, "resistivity_times_mean_free_path_along_worst_axis_1e-16_ohm_m2": 410, "spin_polarisation_of_current_percent": -40}, "ground_state": {"method": "r²SCAN", "program": "dft", "energy_above_hull_meV_per_atom": 129, "magnetic_order": "ferromagnetic", "kind_of_order_is_decided_in_this_method": false}, "notes_on_the_results": {"notes": ["The plasma frequency is 0.45 eV in the ab plane and 0.55 along c, with a root mean square of 0.49.", "The resistivity times λ is 410 × 10⁻¹⁶ Ω m² in the ab plane and 318 along c, with a harmonic mean of 374.", "The mean plasma frequency is 0.27 eV for the majority spin and 0.41 eV for the minority spin, which add in squares. In these sums the two spins have 0.03 and 0.02 states per eV and atom, with root-mean-square velocities of 1.10 and 2.39 × 10⁵ m/s. With one relaxation time, the current's spin polarisation is 40%, in favour of the minority spin.", "In this method it has few carriers, whose number rests on a slight overlap of the bands, so these figures are only rough.", "The remaining notes are on the crystal's structure and ground state.", "The magnetic order is undecided, since the lowest states are too close to rank with confidence.", "By the formula's charges, its Bi has a partly filled s shell, so in the real crystal those ions may split into two valences, and have no moments. In our tests the lowest forms of BaBiO₃, SrBiO₃ and BiO₂ had two Bi sites and no moments."]}, "run_times": {"this_property": ["r²SCAN single point with band energies, 5 runs (10 atoms, 700 k-points, spin-polarised): from 21 s (bands at 90 k-points) to 56 s (bands at 320 k-points) on 16 vCPUs, summing to 3.3 min.", "BoltzTraP2, band interpolation and Boltzmann transport, 3 runs (10 atoms, 2 bands): from 2 s (90 irreducible k-points) to 4 s (690 irreducible k-points) on 4 vCPUs (Intel Xeon), summing to 9 s.", "Together these used 54 vCPU-minutes."]}}